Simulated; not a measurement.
{"subject": "Segregation of Al in place of Mo to the (103)[010] symmetric tilt boundary of MoSi2 (C11b)", "series": ["Guests in place of Mo at the (103)[010] symmetric tilt boundary of MoSi2 (C11b), in which the guest changes", "Al in place of Mo at the grain boundaries of MoSi2 (C11b), in which the boundary changes"], "method": "Plane-wave PAW r²SCAN, at a cutoff of 450 eV, with no spin–orbit coupling, zero-point energy or entropy. The periodic cell has 180 sites and one guest for every 0.99 nm² of the boundary, 10.1 Å from its images. Its size is fixed, and its second boundary, whose atoms are held, is 12.1 Å away. The learned potential PET-MAD proposed forms at the boundary from 24 starts. r²SCAN relaxed 2 of those forms, mostly the likeliest to be lowest. The perfect crystal, in a cell of 81 sites, was searched likewise. Throughout, the perfect crystal included, the guest replaces one Mo atom. It may prefer another sort of site, which isn't compared here. A guest beside a vacancy wasn't tried, and a large one may lie lower there. Relaxations ran to 0.015 eV/Å, looser than the program's default, on 4 k-points with a Gaussian smearing of 0.25 eV. Each energy is a single point on 24 k-points, at a smearing of 0.15 eV, with a search for lower electronic states, extrapolated to no smearing. In those the program solves a few k-points and interpolates to the rest, which isn't its default, and the search's trials take a coarser mesh. The other cells' meshes are about as dense. The other methods are such single points on r²SCAN's lowest structures, scaled to their own volume of MoSi2: PBEsol (300 eV, lengths × 0.9978) and RPBE (300 eV, lengths × 1.0101). Neighbours are an element's atoms up to 1.25 times as far as its nearest. A segregation energy is a form's energy less that of the guest's lowest form in the perfect crystal, so a negative one means that the boundary binds it. The perfect crystal's lowest form was also relaxed in r²SCAN in a cell of 432 sites. That changes its lowest energy by -0.36 eV in r²SCAN, -0.29 eV in PBEsol and -0.29 eV in RPBE, and the segregation energies count from there. Whether the guest would dissolve or precipitate isn't tested.", "known_errors": "In our tests on 6 cases in conducting compounds, twice the area moved the lowest segregation energy by 0.03 eV on average (3% of the mean size, and at most 0.05 eV), and the change in the work of separation by 0.02 eV on average (2% of the mean size, and at most 0.03 eV). Harder searches on other potentials found a form over 0.05 eV lower, in the bulk or at the boundary, in 1 of 20 random cases, and on the faces in 1 of 20. The wider cells were of NiAl, RuAl and TiN, the searches were in those, ZrN and TaN, and neither had a silicide or an antisite. In MoSi2 and WSi2 a defect's energy can converge slowly with the cell's size. So a weak binding's sign may differ at a lower coverage. ", "lab_check": "Too few measurements could be compared to pass or fail our segregation energies in conducting compounds. Against the only one, a loosely measured free energy in NiAl, r²SCAN bound the guest too strongly, by 438% of the measured size.", "clean_boundary": {"method": "r²SCAN", "crystal": "C11b", "disorientation_deg": 78.4, "energy_J_m2": 0.788, "excess_volume_A": -0.0, "work_of_separation_J_m2": 4.03, "roomiest_hole_radius_A": 1.75, "roomiest_hole_radius_in_the_bulk_A": 1.73, "repeat_in_coincidence_cells": 1, "found_by": "A search of 3,470 trials on interatomic potentials, ranked by the learned PET-MAD, varied the grains' slide, the boundary's number of atoms and its repeat, at the crystal's composition. r²SCAN relaxed the lowest candidates, and this is the lowest of those that ended soundly, or the simplest that ties with it."}, "in_the_perfect_crystal": [{"form": "in place of Mo", "r²SCAN": {"site_without_the_guest": {"neighbours": "10 Si at a mean 2.60 Å and 4 Mo at a mean 3.20 Å", "Voronoi_volume_A3": 13.3}, "guest_to_neighbours_A": {"Si": [2.63, 2.63, 2.67, 2.67, 2.67, 2.67, 2.67, 2.67, 2.67, 2.67], "Mo": [3.2, 3.2, 3.2, 3.2]}, "guest_Voronoi_volume_A3": 14.1, "largest_move_of_the_host_A": 0.07, "guest_Bader_charge_e": 2.08}}], "at_the_boundary": [{"form": "in place of Mo, 2.0 Å from the plane (the roomiest site)", "such_places_per_nm2": 10.09, "r²SCAN": {"site_without_the_guest": {"neighbours": "10 Si at a mean 2.62 Å and 4 Mo at a mean 3.20 Å", "Voronoi_volume_A3": 13.4}, "guest_to_neighbours_A": {"Si": [2.63, 2.64, 2.64, 2.65, 2.65, 2.66, 2.68, 2.68, 2.75, 2.75], "Mo": [3.13, 3.16, 3.16, 3.25]}, "guest_Voronoi_volume_A3": 14.2, "largest_move_of_the_host_A": 0.11, "guest_Bader_charge_e": 2.0, "segregation_energy_eV": -0.52}}, {"form": "in place of Mo, on the plane (the tightest site)", "such_places_per_nm2": 5.04, "r²SCAN": {"site_without_the_guest": {"neighbours": "10 Si at a mean 2.60 Å and 4 Mo at a mean 3.20 Å", "Voronoi_volume_A3": 13.1}, "guest_to_neighbours_A": {"Si": [2.58, 2.58, 2.61, 2.61, 2.62, 2.62, 2.64, 2.64, 2.71, 2.71], "Mo": [3.16, 3.16, 3.28, 3.29]}, "guest_Voronoi_volume_A3": 13.7, "largest_move_of_the_host_A": 0.11, "guest_Bader_charge_e": 2.14, "segregation_energy_eV": 0.6}}], "lowest_form": {"segregation_energy_eV": {"r²SCAN": -0.52, "PBEsol": -0.54, "RPBE": -0.55}, "agreement": "The methods agree on the sign. In r²SCAN, PBEsol and RPBE the boundary binds the guest. They span 0.03 eV, or 5% of the largest."}, "cohesion": {"method": "The cell is parted at the weakest cut that was found for the clean boundary (others may be as weak) by 13 Å of vacuum, with a dipole correction, and relaxed. The change in the work of separation is the guest's energy on the faces less that in its lowest form at the boundary (Rice and Wang's measure), so a positive one strengthens it and a negative one embrittles it. This is ideal brittle parting, with no plasticity, and it matters only as far as the guest gathers there. r²SCAN relaxed 1 of the potential's forms on the faces.", "lab_check": "Too few measurements could be compared to pass or fail our changes to cohesion in conducting compounds. r²SCAN had the right sign for 0 of 2 guests that mechanical tests find to strengthen NiAl's boundaries, or for 2 of 2 with the guest left where the cut finds it. No other compound was checked.", "with_the_guest_in_its_lowest_form_on_or_just_under_either_face": {"form": "in place of Mo, in the outermost plane of a face that ends in Mo and Si", "r²SCAN": {"site_without_the_guest": {"neighbours": "7 Si at a mean 2.55 Å and 3 Mo at a mean 3.19 Å"}, "guest_to_neighbours_A": {"Si": [2.6, 2.6, 2.6, 2.74, 2.74, 2.97, 2.97], "Mo": [3.08, 3.08, 3.08]}, "largest_move_of_the_host_A": 0.45, "guest_Bader_charge_e": 1.37, "change_in_work_function_eV": -0.11, "segregation_energy_eV": -3.22}, "change_in_work_of_separation_eV_per_guest": {"r²SCAN": -2.7, "PBEsol": -2.55, "RPBE": -2.39}, "at_this_coverage": {"r²SCAN": {"J_m2": -0.44, "percent_of_the_clean_work": -10.8}}, "agreement": "The methods agree on the sign. In r²SCAN, PBEsol and RPBE it lowers the work of separation of the boundary. They span 0.31 eV, or 11% of the largest."}, "with_the_guest_left_where_that_cut_finds_it": "the same form"}, "structure": {"about": "The lowest form at the boundary, relaxed in r²SCAN, in Å, from the guest outwards. The boundary is normal to z.", "cell": [[8.004, 6.192, 0.0], [-8.004, 6.192, 0.0], [0.0, 0.0, 24.246]], "atoms": "Al 0.00 0.00 0.00; Si 0.00 -1.70 -2.01; Si 1.66 0.45 -2.00; Si -1.66 0.45 -2.00; Si 1.63 2.09 0.04; Si -1.64 2.09 0.04; Si 0.00 1.69 2.06; Si 1.64 -2.12 0.09; Si -1.64 -2.12 0.09; Si 1.67 -0.50 2.12; Si -1.68 -0.50 2.12; Mo 0.00 2.44 -1.96; Mo -3.16 -0.01 0.05; Mo 3.16 -0.01 0.05; Mo 0.00 -2.51 2.07; Mo 0.00 -0.01 4.01; Si 0.00 0.81 -4.01; Si 3.20 -1.67 -1.98; Si -3.20 -1.67 -1.98; Si 0.00 4.13 0.05; Si 0.00 -4.16 0.07; Si 3.20 1.66 2.09; Si -3.20 1.66 2.09; Mo 1.60 -1.24 -3.98; Mo -1.60 -1.24 -3.98; Mo 3.21 2.47 -1.97; Mo 1.60 -3.73 -1.95; Mo -1.60 -3.73 -1.95; Mo -3.22 2.47 -1.97; Mo 1.60 3.69 2.07; Mo -1.60 3.69 2.07; Mo 3.21 -2.51 2.08; Mo -3.21 -2.51 2.08; Si 1.60 2.04 4.11; Si -1.60 2.04 4.11; Si 1.61 -2.08 4.11; Si -1.61 -2.08 4.11; Si 0.00 -3.31 -3.98; Si 1.61 2.89 -3.99; Si -1.61 2.89 -3.99; Si 1.61 4.52 -1.98; Si -1.61 4.52 -1.98; Si 3.21 0.81 -4.02; Si -3.21 0.81 -4.02; Si 4.80 2.04 0.06; Si 4.81 0.41 -1.97; Si -4.80 2.04 0.06; Si -4.81 0.41 -1.97; Si -4.80 -2.07 0.06; Si 4.80 -2.07 0.06; Mo 3.21 -0.03 4.13; Mo -3.22 -0.03 4.13; Si 1.60 -4.54 2.09; Si -1.61 -4.54 2.09; Si 4.80 -0.48 2.10; Si -4.81 -0.48 2.10; Si 0.00 4.12 4.11; Si 0.00 -4.16 4.10; Si 0.00 -0.82 -6.00; Si 3.20 -3.30 -3.98; Si -3.20 -3.30 -3.98; Si 0.00 5.71 2.09; Si 0.00 -5.79 -1.96; Mo 0.00 4.93 -3.97; Si 1.60 0.40 6.11; Si -1.61 0.40 6.11; Mo 1.60 1.24 -6.01; Mo -1.60 1.24 -6.01; Si 0.00 -1.67 6.14; Mo 4.80 -1.25 -3.99; Mo -4.80 -1.25 -3.99; Mo -6.37 -0.02 0.05; Mo 6.38 -0.02 0.05; Mo 0.00 2.44 6.11; Si 4.80 2.03 4.11; Si -4.80 2.03 4.11; Si 4.81 -2.07 4.11; Si -4.82 -2.07 4.12; Si 3.20 -0.82 -6.00; Si -3.20 -0.82 -6.00; Si 0.00 3.28 -6.02; Si 1.60 -2.90 -6.02; Si -1.60 -2.90 -6.02; Si 3.21 -1.68 6.14; Si -3.21 -1.68 6.14; Mo 3.20 2.45 6.12; Mo -3.20 2.45 6.12; Mo 1.60 -3.73 6.12; Mo -1.60 -3.73 6.12; Si 3.20 3.29 -6.02; Si -3.21 3.29 -6.02; Si 6.40 0.80 -4.00; Si -6.41 0.80 -4.00; Mo 6.41 -0.02 4.11; Mo -6.41 -0.02 4.11; Mo 0.00 -4.96 -6.00; Si 1.60 4.51 6.14; Si -1.60 4.51 6.14; Mo 4.80 1.24 -6.01; Mo -4.81 1.24 -6.01; Si 4.81 0.40 6.13; Si -4.81 0.40 6.13; Si 0.00 0.80 8.16; Si 1.60 -0.43 -8.03; Si -1.60 -0.43 -8.03; Si 0.00 1.66 -8.03; Mo 1.60 -1.25 8.14; Mo -1.60 -1.25 8.14; Mo 0.00 -2.48 -8.02; Si 0.00 -5.79 6.12; Si 1.60 2.88 8.13; Si -1.60 2.88 8.13; Si 0.00 -3.31 8.13; Si 3.20 1.65 -8.03; Si 3.20 0.80 8.16; Si -3.20 0.80 8.16; Si -3.20 1.65 -8.03; Si 6.40 -0.82 -6.00; Si -6.40 -0.82 -6.00; Mo 1.60 3.71 -8.02; Mo -1.61 3.71 -8.02; Mo 3.20 -2.48 -8.02; Mo -3.20 -2.48 -8.02; Si 3.20 -3.31 8.13; Si -3.20 -3.31 8.13; Si 1.60 -4.54 -8.03; Si -1.60 -4.54 -8.03; Si 4.80 -0.43 -8.03; Si -4.81 -0.43 -8.03; Mo 0.00 4.94 8.14; Mo 4.80 -1.25 8.14; Mo -4.81 -1.25 8.14; Si 0.00 5.77 -8.03; Mo 0.00 0.00 -10.05; Si 0.00 -0.82 10.15; Mo 1.60 1.23 10.16; Mo -1.60 1.23 10.16; Si 1.60 -2.01 -10.05; Si -1.60 -2.01 -10.05; Si 1.60 2.02 -10.05; Si -1.60 2.02 -10.05; Si 6.40 0.80 8.16; Si -6.41 0.80 8.16; Mo 3.20 0.00 -10.05; Mo -3.20 0.00 -10.05; Si 3.20 -0.82 10.15; Si -3.20 -0.82 10.15; Si 0.00 3.28 10.17; Si 1.60 -2.91 10.17; Si -1.60 -2.91 10.17; Si 0.00 -4.17 -10.05; Si 0.00 4.18 -10.05; Si 3.20 3.28 10.17; Si -3.20 3.28 10.17; Mo 4.80 1.23 10.16; Mo 0.00 -4.96 10.16; Mo -4.80 1.23 10.16; Si 4.80 -2.01 -10.05; Si 4.80 2.02 -10.05; Si -4.80 -2.01 -10.05; Si -4.80 2.02 -10.05; Mo 6.40 0.00 -10.05; Mo -6.41 0.00 -10.05; Si 6.40 -0.83 10.15; Si -6.40 -0.83 10.15; Si 0.00 1.65 -12.06; Si 1.60 -0.43 -12.07; Si -1.60 -0.43 -12.07; Mo 0.00 -2.48 -12.07; Si 3.20 1.65 -12.06; Si -3.20 1.65 -12.06; Mo -1.60 3.71 -12.07; Mo 1.60 3.71 -12.07; Mo 3.20 -2.48 -12.07; Mo -3.20 -2.48 -12.07; Si -1.60 -4.54 -12.06; Si 1.60 -4.54 -12.06; Si 4.80 -0.43 -12.07; Si -4.80 -0.43 -12.07; Si 0.00 5.76 -12.06"}, "run_times": ["relaxations with the learned potential PET-MAD, which propose the guest's sites, 3 runs (81 to 180 atoms): 62 to 282 s each on 16 vCPUs (AMD EPYC).", "r²SCAN relaxation, 10 runs (81 to 180 atoms): 60 to 1,016 s each on 8 vCPUs (AMD EPYC, AMD EPYC 9755, Intel Xeon).", "r²SCAN single point, with a search for lower electronic states, in the DFT code, 4 runs (81 atoms): 231 to 518 s each on 8 vCPUs (AMD EPYC, Intel Xeon).", "PBEsol stresses of the perfect crystal, for its lattice, in the DFT code (3 atoms): 20 s on 16 vCPUs (AMD EPYC).", "PBEsol single point, with a search for lower electronic states, in the DFT code, 4 runs (81 atoms): 78 to 136 s each on 8 vCPUs (AMD EPYC, Intel Xeon).", "RPBE stresses of the perfect crystal, for its lattice, in the DFT code (3 atoms): 19 s on 16 vCPUs (AMD EPYC).", "RPBE single point, with a search for lower electronic states, in the DFT code, 4 runs (81 atoms): 99 to 141 s each on 8 vCPUs (AMD EPYC).", "r²SCAN single point, with a search for lower electronic states, in the DFT code, 2 runs (180 atoms): 28 to 52 s each on one H200.", "r²SCAN single point, with a search for lower electronic states, in the DFT code, 3 runs (180 atoms): 498 to 1,627 s each on 16 vCPUs (AMD EPYC, AMD EPYC 9755, Intel Xeon).", "PBEsol single point, with a search for lower electronic states, in the DFT code, 2 runs (180 atoms): 199 to 334 s each on 16 vCPUs (AMD EPYC).", "PBEsol single point, with a search for lower electronic states, in the DFT code, 2 runs (180 atoms): 15 to 28 s each on one H200.", "RPBE single point, with a search for lower electronic states, in the DFT code, 2 runs (180 atoms): 392 to 448 s each on 16 vCPUs (AMD EPYC, Intel Xeon).", "RPBE single point, with a search for lower electronic states, in the DFT code, 2 runs (180 atoms): 19 to 22 s each on one H200.", "rev-vdW-DF2 stresses of the perfect crystal, for its lattice, in the DFT code (3 atoms): 36 s on 16 vCPUs (Intel Xeon).", "rev-vdW-DF2 single point, with a search for lower electronic states, in the DFT code, 2 runs (81 atoms): 112 to 273 s each on 8 vCPUs (AMD EPYC, Intel Xeon).", "r²SCAN relaxation (432 atoms): 21 s on one H100.", "r²SCAN single point, with a search for lower electronic states, in the DFT code, 2 runs (432 atoms): 69 to 109 s each on one H100.", "PBEsol single point, with a search for lower electronic states, in the DFT code, 2 runs (432 atoms): 27 to 35 s each on one H100.", "RPBE single point, with a search for lower electronic states, in the DFT code, 2 runs (432 atoms): 30 to 32 s each on one H100.", "rev-vdW-DF2 single point, with a search for lower electronic states, in the DFT code, 2 runs (432 atoms): 34 to 42 s each on one H100."]}